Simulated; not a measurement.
{"formula": "Na4HgP2", "space_group": "R-3m", "property": "point defect", "of": {"defect": "Hg vacancy"}, "method": {"name": "HSE06 supercell at one k-point, with the atoms held where r²SCAN+rVV10 left them after a search in PBEsol, and corrected for its size", "program": "VASP 6.6.1, with our DFT code for the band gap and the permittivities, our DFT code for the step to the valence-band top, and pydefect 0.10.1 for the correction", "known_error": "This sort of defect wasn't checked systematically, but donors' levels deeper than 0.1 eV were 0.3 eV from measured ones on average, and anion vacancies' 0.5 eV; it binds localised holes less deeply than our study in r²SCAN, by up to 2 eV in the widest gaps. Any check of this hybrid's levels against measurement, here or in the notes, used r²SCAN's step from the supercell's highest filled level to the valence-band top. None was repeated with the hybrid's own step, which is used here. That step is calculated in our DFT code, and is taken to be the same in VASP."}, "notes": ["Charges from +2 to −2 were calculated, in a supercell of 56 atoms whose images lie 9.9 Å apart. There, at one mean-value k-point, away from Γ, VASP relaxed 24 defect structures with PBEsol, and then, with r²SCAN+rVV10, the best at each charge that the defect held. A relaxation stops, often at its first step in the second functional, once it is predicted to gain under 4 meV more in the first or 8 meV in the second, and that gain is counted. One that runs out of steps may have up to 50 meV left. The size correction (after Kumagai and Oba) uses a static permittivity of 6.9 to 11.9 by axis.", "Each charge's spin was chosen at a k-point that splits degenerate levels, and in PBEsol unless another came close there, so a higher one may be the true one. Only the nearest neighbours are listed, so longer bonds may be left out.", "The remaining notes are on the crystal's structure and ground state.", "Without spin–orbit coupling, a narrow gap in r²SCAN+rVV10 of a compound of Sb, Te, Hg or Tl can be too wide as well as too narrow."], "caution": "Some of these results are doubtful; see the notes after them.", "structure": {"cell": {"a": 4.949, "c": 25.442}, "sites": [["Na", "6c", 0, 0, 0.2066], ["Na", "6c", 0, 0, 0.4019], ["Hg", "3a", 0, 0, 0], ["P", "6c", 0, 0, 0.0937]], "relaxed_in": "r²SCAN+rVV10", "starting_structure": "a measured one from the Crystallography Open Database"}, "values": {"host_band_gap_eV": 1.58, "stable_charges": [2, 1, 0, -1, -2], "transition_levels": [{"charges": "+2/+1", "above_valence_band_eV": 0.0, "below_conduction_band_eV": 1.58}, {"charges": "+1/0", "above_valence_band_eV": 0.73, "below_conduction_band_eV": 0.86}, {"charges": "0/-1", "above_valence_band_eV": 1.46, "below_conduction_band_eV": 0.13}, {"charges": "-1/-2", "above_valence_band_eV": 1.49, "below_conduction_band_eV": 0.09}]}, "ground_state": {"method": "r²SCAN+rVV10", "program": "our DFT code", "energy_above_hull_meV_per_atom": 0, "magnetic_order": "none"}, "notes_on_the_results": {"notes": ["VASP then ran HSE06 on six of the defect's structures and on the perfect cell, with the atoms held. Those are the states that were stable in r²SCAN or might become so, and the hybrid hasn't tested any other charge. The valence-band top is the perfect cell's highest level, moved by HSE06's own step from its k-point to the true top, and the gap of 1.6 eV is HSE06's by our DFT code. These values leave out spin–orbit coupling, which narrows the ground state's gap by 0.06 eV. The step from the perfect cell's highest filled level to the valence-band top is 0.16 eV, by two HSE06 runs in our DFT code on r²SCAN+rVV10's structures: the perfect supercell at its one k-point, and the crystal's own cell on a k-mesh. Having only one k-point shifts that level, usually downwards through the exact exchange, and counting the step from it cancels that error.", "A hybrid can put a charge's structures and spins in another order than r²SCAN+rVV10 does, and tends to favour bonds between anions. So any other one that r²SCAN+rVV10 had relaxed was to be repeated too, if by r²SCAN+rVV10's differences of energy it would come within 0.2 eV of being stable in HSE06, or within 0.8 eV where it has more such bonds than r²SCAN+rVV10's choice. None came so near.", "As the Fermi level rises through the gap, the defect's charge goes from +2 to +1, then 0, then −1, then −2. (+2/+1) lies 0.00 eV above the valence-band top and 1.58 eV below the conduction-band bottom. (+1/0) lies 0.73 eV above the valence-band top and 0.86 eV below the conduction-band bottom. (0/−1) lies 1.46 eV above the valence-band top and 0.13 eV below the conduction-band bottom. (−1/−2) lies 1.49 eV above the valence-band top and 0.09 eV below the conduction-band bottom.", "Counting from the valence-band top, the study from r²SCAN+rVV10's energies, in the same gap, has (+1/0) at 0.72 eV; (0/−1) unsettled at 1.34 eV; (−1/−2) at 1.55 eV. That study's energy at a charge of −1 isn't plain r²SCAN's, whose self-interaction tends to spread a carrier. The trapped hole's energy is taken from its orbital, as calculated in the same structure without that carrier.", "At a charge of −2, its 2 nearest P (at first 2.38 Å away) move about 0.05 Å outwards. At a charge of −1, with one unpaired electron and 57% of the atoms' spin on four Na and three P, one P atom nearby moves 2.6 Å, into the empty site, and then has 1 P at 2.27 Å. At a charge of 0, one P atom nearby moves 2.5 Å, into the empty site, and then has 1 P at 2.27 Å. At a charge of +1, with one unpaired electron and 86% of the atoms' spin on two P, one P atom nearby moves 2.4 Å, into the empty site, and then has 1 P at 2.18 Å. At a charge of +2, with two unpaired electrons and 86% of the atoms' spin on two P, one P atom nearby moves 1.5 Å towards the site, and then has 1 P at 2.07 Å, while one other P atom moves 1.2 Å towards the site.", "With self-interaction taken out, the study in r²SCAN traps a hole 1.55 eV from the valence-band top, at a charge of −1. Methods can differ by half an eV or more on such a carrier, even on one structure.", "At a charge of 0 or above, the vacancy's holes can bond the anions around it in many ways. So further starting structures brought those anions together, or moved one towards the empty site. The most promising new structures, if any, were also relaxed in r²SCAN+rVV10, and count where it finds them clearly lower. A still lower one isn't ruled out. That near the valence-band top, and at so high a charge, (+2/+1) may not lie in the gap at all, given the error of the correction for the cell's size. That near the conduction-band bottom, and at so high a charge, (−1/−2) may not lie in the gap at all, given the error of the correction for the cell's size.", "The charge −1 is stable by only 0.02 eV, which is within this method's error, so it may not be stable at all."]}, "run_times": {"this_property": ["Our DFT code, r²SCAN single point, 2 runs (7 atoms): 5 s (50 k-points) and 8 s (256 k-points) on 4 vCPUs (AMD EPYC).", "Our DFT code, r²SCAN single point with band energies, 4 runs (7 atoms, 50 k-points): from 6 s (bands at 19 k-points) to 8 s (bands at 56 k-points) on 4 vCPUs (AMD EPYC), summing to 28 s.", "Our DFT code, HSE06 single point with band energies (7 atoms, 108 k-points, bands at 3 k-points): 36 s on 16 vCPUs (Intel Xeon).", "Our DFT code, r²SCAN single point with band energies (7 atoms, 108 k-points, bands at 4 k-points): 7 s on 4 vCPUs (Intel Xeon).", "Our DFT code, r²SCAN DFPT Γ-point phonons, permittivity and Born charges with their ground state (7 atoms, 108 k-points, further k-points of its own for the field's response): 50 s on 16 vCPUs (Intel Xeon).", "pydefect, finite-size charge corrections, 31 runs: 1 to 5 s each on 4 vCPUs, summing to 76 s.", "Our DFT code, HSE06 single point of the perfect supercell for the step to the valence-band top (56 atoms, 1 k-point): 33 s on 16 vCPUs (Intel Xeon).", "Our DFT code, HSE06 single point with band edges for the step to the valence-band top (7 atoms, 108 k-points): 53 s on 16 vCPUs (Intel Xeon).", "Its runs, timed or not, include those on the perfect crystal, and the semilocal search for the defect's structures."]}}